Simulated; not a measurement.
{"formula": "WPd12Zn3", "space_group": "P4/mmm", "property": "optical response and colour of a metal", "method": {"name": "r²SCAN", "program": "dft", "known_error": "In our tests on 21 metals, its reflectance near 633 nm missed the measured one by 4 percentage points in the median, but by 19 to 28 in copper, TiN and AuAl₂, and in an earlier test by 38 in VN."}, "notes": ["The spectrum is that of independent particles, without local fields or spin–orbit coupling. The free electrons' damping isn't calculated, but taken as 0.1 eV. The transitions between bands are smeared by 0.1 eV, and their lifetimes, which would smooth peaks and dips, are left out.", "A reflectance is a flat surface's at normal incidence, and the colour is that of its mirror reflection in daylight. They and ε are means over polarisations. The film is free-standing and has that mean ε, and the sunlight is AM1.5G. The sphere is far smaller than the wavelength, and a value for a range is a mean over photon energy.", "The lowest plasmon is taken as the first energy at which ε₁ rises through zero with an ε₂ under 2, or under 5 if that zero is sharp."], "structure": {"cell": {"a": 3.868, "c": 15.644}, "sites": [["W", "1a", 0, 0, 0], ["Pd", "1c", 0.5, 0.5, 0], ["Pd", "1d", 0.5, 0.5, 0.5], ["Pd", "2h", 0.5, 0.5, 0.2479], ["Pd", "4i", 0, 0.5, 0.1214], ["Pd", "4i", 0, 0.5, 0.3752], ["Zn", "1b", 0, 0, 0.5], ["Zn", "2g", 0, 0, 0.255]], "relaxed_in": "r²SCAN", "starting_structure": "a calculated one from the Alexandria database"}, "values": {"unscreened_plasma_energy_of_free_electrons_eV": 3.4, "least_unscreened_plasma_energy_over_polarisations_eV": 2.17, "polarisation_of_plasmon_and_onset": "across c", "lowest_plasmon_eV": null, "interband_onset_eV": null, "reflectance_percent": {"450 nm": 59, "550 nm": 59, "633 nm": 68, "650 nm": 69}, "permittivity_at_633_nm": {"ε1": -13, "ε2": 24}, "interband_ε2": {"0.5 eV": 82, "0.75 eV": 81, "1 eV": 52, "1.25 eV": 40, "1.5 eV": 45, "2 eV": 22, "3 eV": 16, "5 eV": 5.7}, "plasmonic_quality_−ε1/ε2_at_633_nm": 0.54, "colour_CIELAB": {"L*": 82, "a*": 5, "b*": 2, "C*": 5}, "sunlight_absorbed_by_an_opaque_piece_percent": 34, "daylight_through_a_10_nm_film_percent": 21, "width_of_hyperbolic_range_eV": 0.0, "absorption_of_a_small_sphere_in_water_um2_per_um3": {"400 to 700 nm": 13, "700 to 1350 nm": 3.3}, "mean_interband_ε2_from_800_to_2500_nm": 60}, "ground_state": {"method": "r²SCAN", "program": "dft", "energy_above_hull_meV_per_atom": 47, "magnetic_order": "none"}, "notes_on_the_results": {"notes": ["The free electrons' plasma energy is 3.40 eV (3.9 across c and 2.2 along c). The plasmon is given for light polarised across c, where the crystal conducts best. That polarisation's ε₁ first rises through zero at 0.52 eV, but with an ε₂ of 91 that is too damped to count as a plasmon. That polarisation has no plasmon up to 24 eV.", "For light polarised across c, the ε₂ of the transitions between bands is already over 1 at 0.3 eV, the lowest energy that is looked at, so no onset is given.", "The absorption of a small sphere of it in water has no strong, clear peak between 0.5 and 5 eV, but rises to 93 μm² per μm³ by 5 eV. The sphere's plasmon needs ε₁ near −3.5 and a small ε₂.", "From 1.18 eV to 1.57 eV, ε₁ is negative for one polarisation and positive for another, and that is the widest of several such stretches. But to count as hyperbolic it has to be larger in size than ε₂ in both, and no such range is 0.05 eV wide. Within that stretch it comes nearest at 1.50 eV, where ε is −7.3 + 45i across c and 6.9 + 46i along c."]}, "run_times": {"this_property": ["r²SCAN single point with independent-particle optics (16 atoms, 256 k-points, 128-point k-mesh for the optics, 272 bands, k·p interpolation between the k-points): 6.3 min on 4 vCPUs (Intel Xeon)."]}}